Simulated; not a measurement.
{"title": "On β-ZrF₄(100) with one added ZrF₄ unit, one Zr atom takes 4 CF₃COO in exchange for the surface's halide", "sort": "ligand exchange", "process": "A model of a step in thermal atomic layer etching. Materials and reagents are varied systematically, so this pair needn't be a known or workable etch.", "surface": "β-ZrF₄(100) with one added ZrF₄ unit. The reacting atom is the added Zr. As prepared it has 6 F as neighbours, of which 2 F are terminal. But the starting surface here is a rebuilt form that a search found, 0.06 eV below the prepared one in r²SCAN+rVV10, in which the Zr atom has 6 F as neighbours.", "notation": "Each energy is that of its equation's right side less the left, so it's negative where energy is released. What isn't in square brackets is a gas.", "series": [{"series": "On fluorides and fluorinated surfaces, a metal atom takes 4 CF₃COO in exchange for the surface's halide", "what_changes": "the surface", "here": "β-ZrF₄(100) with one added ZrF₄ unit"}, {"series": "On β-ZrF₄(100) with one added ZrF₄ unit, one Zr atom takes 4 of an anionic ligand in exchange for the surface's halide", "what_changes": "the ligand", "here": "CF₃COO"}, {"series": "On β-ZrF₄(100) with one added ZrF₄ unit, one Zr atom takes one CF₃COO after another", "what_changes": "their number", "here": 4}, {"series": "On fluorides and fluorinated surfaces, a metal atom takes as many CF₃COO as its valence", "what_changes": "the surface", "here": "β-ZrF₄(100) with one added ZrF₄ unit"}], "method": {"slab": "The slab was cut from the crystal, at r²SCAN+rVV10's lattice, as a stoichiometric and nonpolar one whose ending the learned potential PET-MAD chose. Both its sides were relaxed in r²SCAN+rVV10 before its lowest atoms were held. One formula unit was then put on top, in the lowest place that the potential found, as a model of a rough surface. A search with that potential then led to a lower form of its top, which DFT confirmed and relaxed. For this record DFT relaxed all but the 54 held atoms of the slab's 165 (Zr₃₃F₁₃₂), in a periodic cell of 12.59 by 12.59 Å at 75° (1.54 nm²) that is 35 Å high.", "dft": "Plane-wave PAW DFT in our DFT code, with a cutoff of 570 eV (around which the plane waves fade out), the Γ point alone, Gaussian smearing of 0.02 eV and a dipole correction. Each gas is one molecule in a box, at the same cutoff. Structures were converged on r²SCAN+rVV10's own forces, to 0.03 eV/Å unless a doubt says otherwise, by our optimiser, in which a learned potential only chooses the next point. Each energy is then a single point with a search for lower electronic states, magnetic ones included. The values in HSE06-D3(BJ), rev-vdW-DF2, RPBE and ωB97M-V are such single points on r²SCAN+rVV10's structures, and not those methods' own minima or saddles. RPBE has no dispersion term, so can put a state that dispersion binds, as it does a large adsorbed molecule, far too high.", "search": "Each changed surface was searched with the potential PET-MAD-S 1.6, learned from r²SCAN without spin, with D3(BJ) added, in 432 to 528 relaxations from random starts, short hot dynamics, ligands placed anew and hops of anions. Only forms in which every ligand is whole and bonded to the reacting atom, and no other metal atom has moved by over 1.6 Å, were counted. Those counts include a deeper search, from new starts and with more moves of anions, for the surface with 3 CF₃COO on its Zr atom and 3 F fewer, the surface with 4 CF₃COO on its Zr atom and 4 F fewer and the surface without its Zr atom and 4 F. The vacancy was also searched without the limit on moves, which gained 0.1 eV at most. More starts were then made from these states' forms and their relatives' (with other ligands, or more or fewer, on this slab or a like one), and most were first relaxed and ranked with a second learned potential. Such a start led DFT to the given form of [the starting surface]. This record's counts and times leave out that ranking, and the starts that weren't kept. Molecules' shapes and spins were searched with the learned potential OrbMol-v2. DFT relaxed the lowest one or few of each, and its own lowest is given. A lower form may exist.", "crystal": "The bulk crystal is ZrF₄ in the space group C2/c, relaxed in r²SCAN+rVV10, with a 3×3×4 mesh of k-points."}, "known_errors": ["This sort missed our check against the temperatures at which chlorosilanes and TiCl₄ begin to etch fluoride powders, which tests only an order. Over 17 cases, the energy of an atom's whole removal from one flat face in r²SCAN+rVV10 put 28 of 38 like pairs (74%) in the measured order, where the mark was 75% and chance gives 50%. Those cases rest on seven slabs, and no other ligand or sort of surface was tested.", "A search with twice the effort and another seed led DFT to a form of one of the changed surfaces over 0.1 eV lower in 11 of 46 repeated cases (by up to 1.33 eV). Those repeats were made without any deeper search. On halides, slabs with 1.5 to 2.1 times the atoms changed 12 cases' energies by 0.076 eV on average (2.1% of their mean size), and by at most 0.22. VASP, on the same structures and where it found the same total moments, changed 26 cases' energies by 0.035 eV on average (1.3% of their mean size), and by at most 0.18. A finer k-mesh changed 24 cases' energies by 0.007 eV on average (0.2% of their mean size), and by at most 0.08.", "With two or more ligands on the atom, one search alone can miss a far lower form. ", "Molecules and crystals passed our check of the changes between like cases, against measured or tabulated enthalpies, which include the vibrations that these energies lack. r²SCAN+rVV10's mean errors, with their shares of the enthalpies' mean size, were 0.17 eV (5%) for 19 sublimations of halides, 0.10 eV (9%) for 13 gaseous dimers and adducts, 0.31 eV (33%) for 9 gas reactions that each exchange two to four F for Cl (half of it from InF₃ alone) and 0.33 eV (35%) for 4 reactions that form gaseous acetylacetonates. In the first two groups its values mostly lie above the enthalpies. On r²SCAN+rVV10's structures the four shares were 4, 8, 50 and 52% in HSE06-D3(BJ); 11, 10, 39 and 46% in rev-vdW-DF2; 43, 42, 41 and 53% in RPBE; 4, 5, 35 and 24% in ωB97M-V.", "Energies are electronic ones, extrapolated to no smearing, with no zero-point, thermal or entropy terms and no spin–orbit coupling. They hold for this slab and coverage, and the slab's size wasn't varied for this case.", "These are differences between minima. No barrier was calculated, nor any decomposition of the ligands, and each gas is the one written molecule, though some would condense or form larger ones."], "values": [{"quantity": "energy to take up the last ligand from its acid", "definition": "[the surface with 3 CF₃COO on its Zr atom and 3 F fewer] + CF₃COOH → [the surface with 4 CF₃COO on its Zr atom and 4 F fewer] + HF", "eV": {"r²SCAN+rVV10": 0.16, "HSE06-D3(BJ)": 0.27, "rev-vdW-DF2": 0.27, "RPBE": 0.74, "ωB97M-V": 0.16}, "agreement": "The 4 methods with dispersion agree on the sign, and span 0.11 eV, or 69% of r²SCAN+rVV10's value. RPBE, without dispersion, has the same sign as r²SCAN+rVV10."}, {"quantity": "energy for the atom to leave with its ligands", "definition": "[the surface with 4 CF₃COO on its Zr atom and 4 F fewer] → [the surface without its Zr atom and 4 F] + Zr(CF₃COO)₄", "eV": {"r²SCAN+rVV10": 3.66, "HSE06-D3(BJ)": 3.13, "rev-vdW-DF2": 2.76, "RPBE": -0.27, "ωB97M-V": 3.79}, "agreement": "The 4 methods with dispersion agree on the sign, and span 1.03 eV, or 28% of r²SCAN+rVV10's value. RPBE, without dispersion, has the opposite sign to r²SCAN+rVV10."}, {"quantity": "energy for the atom to leave as its plain halide", "definition": "[the starting surface] → [the surface without its Zr atom and 4 F] + ZrF₄", "eV": {"r²SCAN+rVV10": 2.1, "HSE06-D3(BJ)": 1.54, "rev-vdW-DF2": 1.21, "RPBE": -0.87, "ωB97M-V": 2.12}, "agreement": "The 4 methods with dispersion agree on the sign, and span 0.91 eV, or 43% of r²SCAN+rVV10's value. RPBE, without dispersion, has the opposite sign to r²SCAN+rVV10."}, {"quantity": "energy of the whole removal from this site", "definition": "[the starting surface] + 4 CF₃COOH → [the surface without its Zr atom and 4 F] + Zr(CF₃COO)₄ + 4 HF", "eV": {"r²SCAN+rVV10": 2.85, "HSE06-D3(BJ)": 2.43, "rev-vdW-DF2": 2.24, "RPBE": 0.98, "ωB97M-V": 2.84}, "agreement": "The 4 methods with dispersion agree on the sign, and span 0.61 eV, or 21% of r²SCAN+rVV10's value. RPBE, without dispersion, has the same sign as r²SCAN+rVV10."}, {"quantity": "energy of the whole removal from the bulk crystal", "definition": "[one Zr atom's share of the bulk crystal] + 4 CF₃COOH → Zr(CF₃COO)₄ + 4 HF", "eV": {"r²SCAN+rVV10": 3.34, "HSE06-D3(BJ)": 3.18, "rev-vdW-DF2": 2.91, "RPBE": 2.23, "ωB97M-V": 3.34}, "agreement": "The 4 methods with dispersion agree on the sign, and span 0.43 eV, or 13% of r²SCAN+rVV10's value. RPBE, without dispersion, has the same sign as r²SCAN+rVV10."}], "notes": ["HSE06-D3(BJ), rev-vdW-DF2 and above all RPBE put the prepared surface below the rebuilt one, which shifts their values wherever only one side is rebuilt.", "In the search for the surface with 4 CF₃COO on its Zr atom and 4 F fewer, the learned potential met a form 0.15 eV below its own lowest, in which a ligand was no longer bonded to the reacting atom, and which DFT didn't calculate. That form was passed over, so the state may be metastable."], "states": {"about": "All of these are r²SCAN+rVV10's, unless a key names another method. An atom's number is its place in the cell, and a bonded neighbour is any atom within about 1.3 times the sum of the covalent radii. A slab's gap and edges are those of the whole thin slab at its k-points, surface states and underside included, so they aren't the material's own. Where a molecule has no bound empty level, its LUMO is a state of its box. The dipole is the whole cell's, and is positive where its positive end is on top. Numbers differ from state to state. Positions are those of the reacting atom, its ligands and their bonded neighbours, or of the atoms around a vacancy, with the vacuum along +z.", "each": [{"state": "the starting surface", "formula": "Zr₃₃F₁₃₂", "other_starts_relaxed_by_dft_lie_higher_by_eV": [0.06], "bonded_neighbours_Å": {"Zr161": "F164 1.88, F146 2.00, F165 2.04, F162 2.07, F141 2.07, F163 2.08"}, "bonds_that_tie_it_to_the_surface_Å": {"Zr161": [2.0, 2.04, 2.07, 2.07, 2.08]}, "bader_charges_e": {"Zr161": 2.88}, "gap_eV": {"r²SCAN+rVV10": 5.35, "HSE06-D3(BJ)": 6.89}, "band_edges_from_the_vacuum_eV": {"r²SCAN+rVV10": {"highest_filled": -10.2, "lowest_empty": -4.84}, "HSE06-D3(BJ)": {"highest_filled": -11.37, "lowest_empty": -4.48}}, "dipole_e_Å": 0.36, "positions_Å": "F141 9.02 8.54 17.37; F146 10.94 7.50 18.76; Zr161 9.47 8.69 19.39; F162 7.69 9.72 19.18; F163 10.50 10.39 18.79; F164 9.75 8.88 21.24; F165 8.31 7.00 19.41"}, {"state": "the surface with 3 CF₃COO on its Zr atom and 3 F fewer", "formula": "Zr₃₃C₆O₆F₁₃₈", "other_starts_relaxed_by_dft_lie_higher_by_eV": [0.12, 0.46, 0.57, 0.58, 0.58], "bonded_neighbours_Å": {"Zr160": "F141 1.89, F146 2.09, F161 2.11, F162 2.12, O163 2.15, O177 2.22, O170 2.22"}, "bonds_that_tie_it_to_the_surface_Å": {"Zr160": [2.09, 2.11, 2.12]}, "ligands'_bonds_to_metal_atoms_Å": ["CF₃COO: O163–Zr160 2.15, O169–Zr26 2.19", "CF₃COO: O170–Zr160 2.22, O176–Zr23 2.11", "CF₃COO: O177–Zr160 2.22, O183–Zr21 2.06"], "rise_from_its_starting_place_Å": 0.6, "bader_charges_e": {"Zr160": 2.85, "O163": -1.25, "O169": -1.23, "O170": -1.23, "O176": -1.25, "O177": -1.23, "O183": -1.27, "sum over the ligands": -2.04}, "gap_eV": {"r²SCAN+rVV10": 4.4, "HSE06-D3(BJ)": 5.72}, "dipole_e_Å": 0.38}, {"state": "the surface with 4 CF₃COO on its Zr atom and 4 F fewer", "formula": "Zr₃₃C₈O₈F₁₄₀", "other_starts_relaxed_by_dft_lie_higher_by_eV": [0.14, 0.14, 0.33], "bonded_neighbours_Å": {"Zr160": "F141 2.06, F146 2.11, F161 2.14, O182 2.14, O169 2.19, O162 2.21, O183 2.24, O175 2.29, C170 2.58"}, "bonds_that_tie_it_to_the_surface_Å": {"Zr160": [2.06, 2.11, 2.14]}, "ligands'_bonds_to_metal_atoms_Å": ["CF₃COO: O162–Zr160 2.21, O168–Zr21 2.07", "CF₃COO: O169–Zr160 2.19, C170–Zr160 2.58, O175–Zr160 2.29", "CF₃COO: O176–Zr26 2.20, O182–Zr160 2.14", "CF₃COO: O183–Zr160 2.24, O189–Zr23 2.09"], "rise_from_its_starting_place_Å": 0.62, "bader_charges_e": {"Zr160": 2.83, "O162": -1.23, "O168": -1.27, "O169": -1.21, "O175": -1.19, "O176": -1.23, "O182": -1.25, "O183": -1.22, "O189": -1.24, "sum over the ligands": -2.69}, "gap_eV": {"r²SCAN+rVV10": 4.2, "HSE06-D3(BJ)": 5.5}, "band_edges_from_the_vacuum_eV": {"r²SCAN+rVV10": {"highest_filled": -9.06, "lowest_empty": -4.87}, "HSE06-D3(BJ)": {"highest_filled": -10.01, "lowest_empty": -4.5}}, "dipole_e_Å": 0.37, "positions_Å": "Zr21 5.86 9.67 17.77; Zr23 11.14 11.12 17.09; Zr26 12.40 7.20 17.06; F141 9.85 9.67 18.32; F146 11.02 7.29 18.59; Zr160 10.04 8.51 20.01; F161 8.55 7.33 19.03; O162 8.14 8.92 21.06; C163 7.10 9.48 20.70; C164 5.98 9.61 21.77; F165 6.43 10.32 22.80; F166 5.63 8.39 22.19; F167 4.91 10.21 21.26; O168 6.88 9.95 19.55; O169 10.29 6.60 21.05; C170 10.49 7.17 22.16; C171 10.75 6.29 23.40; F172 11.49 5.23 23.08; F173 11.37 6.98 24.35; F174 9.57 5.86 23.88; O175 10.47 8.41 22.25; O176 13.55 7.76 18.86; C177 13.22 8.32 19.93; C178 14.21 8.20 21.12; F179 14.25 9.33 21.83; F180 13.72 7.22 21.91; F181 15.43 7.88 20.73; O182 12.14 8.89 20.21; O183 10.16 10.64 20.67; C184 10.70 11.63 20.15; C185 10.54 13.00 20.85; F186 11.73 13.40 21.32; F187 9.68 12.92 21.86; F188 10.10 13.90 19.97; O189 11.41 11.66 19.09"}, {"state": "CF₃COOH", "formula": "C₂HO₂F₃", "bonded_neighbours_Å": {"H1": "O2 0.97"}, "bader_charges_e": {"H1": 0.61, "O8": -1.18}}, {"state": "HF", "formula": "HF", "bonded_neighbours_Å": {"H1": "F2 0.92"}, "bader_charges_e": {"H1": 0.72, "F2": -0.72}}, {"state": "the surface without its Zr atom and 4 F", "formula": "Zr₃₂F₁₂₈", "other_starts_relaxed_by_dft_lie_higher_by_eV": [0.28], "bonded_neighbours_Å": {"F141": "Zr21 1.88", "F160": "Zr23 1.87", "Zr21": "F141 1.88, F142 1.91, F114 2.12, F111 2.14, F127 2.17, F110 2.21, F128 2.25", "Zr30": "F147 1.87, F128 2.02, F117 2.04, F134 2.04, F139 2.05, F109 2.12", "Zr26": "F148 1.87, F118 2.07, F122 2.08, F120 2.08, F125 2.10, F126 2.15, F121 2.20", "Zr22": "8 F at 2.07 to 2.14"}, "gap_eV": {"r²SCAN+rVV10": 5.56, "HSE06-D3(BJ)": 7.06}, "dipole_e_Å": 0.02, "positions_Å": "Zr21 5.99 9.62 17.95; Zr22 8.85 8.41 15.14; Zr26 12.36 7.21 17.04; Zr30 7.30 5.73 17.91; F141 6.92 10.15 19.50; F160 11.33 11.30 18.92"}, {"state": "Zr(CF₃COO)₄", "formula": "ZrC₈O₈F₁₂", "bonded_neighbours_Å": {"Zr1": "8 O at 2.21 to 2.22, C17 2.55, C3 2.55, C10 2.55, C24 2.55"}, "bader_charges_e": {"Zr1": 2.71, "O2": -1.21, "O8": -1.19, "O9": -1.21, "O15": -1.19, "O16": -1.19, "O22": -1.21, "O23": -1.21, "O29": -1.19}, "homo_lumo_gap_eV": {"r²SCAN+rVV10": 4.65, "HSE06-D3(BJ)": 6.02}, "positions_Å": "Zr1 8.60 10.31 10.28; O2 8.97 11.32 8.36; C3 7.89 11.97 8.49; C4 7.50 12.97 7.39; F5 7.39 12.33 6.22; F6 6.34 13.56 7.66; F7 8.45 13.90 7.28; O8 7.16 11.81 9.50; O9 8.81 9.00 12.04; C10 7.71 9.44 12.51; C11 7.20 8.87 13.84; F12 6.09 9.49 14.23; F13 6.94 7.57 13.70; F14 8.14 9.02 14.78; O15 7.06 10.31 11.88; O16 10.79 10.57 10.55; C17 10.58 11.63 11.19; C18 11.75 12.47 11.75; F19 12.91 11.88 11.52; F20 11.59 12.64 13.06; F21 11.74 13.67 11.16; O22 9.40 12.03 11.40; O23 7.23 8.87 9.32; C24 8.22 8.19 8.92; C25 7.95 6.92 8.10; F26 7.14 6.10 8.78; F27 7.34 7.26 6.96; F28 9.07 6.28 7.81; O29 9.39 8.53 9.20"}, {"state": "ZrF₄", "formula": "ZrF₄", "bonded_neighbours_Å": {"Zr1": "F5 1.90, F3 1.90, F2 1.90, F4 1.90"}, "bader_charges_e": {"Zr1": 2.75, "F5": -0.69}}]}, "run_times": ["r²SCAN+rVV10 relaxation in our DFT code, with the learned potential PET-MAD choosing the steps, 16 runs (160 to 189 atoms): 61 to 346 s each on 16 vCPUs (AMD EPYC, AMD EPYC 9755, Intel Xeon, Intel Xeon 6975P-C).", "r²SCAN+rVV10 single point in our DFT code, with a search for lower electronic states, 16 runs (160 to 189 atoms): 142 to 846 s each on 16 vCPUs (AMD EPYC, AMD EPYC 9755, Intel Xeon, Intel Xeon 6975P-C, Intel Xeon Platinum 8488C).", "search for low forms with the learned potential PET-MAD and D3(BJ), 11 runs (160 to 189 atoms): 2,609 to 5,877 s each on 16 vCPUs (AMD EPYC, Intel Xeon).", "search for low forms with the learned potential PET-MAD and D3(BJ) (165 atoms): 3,458 s on 32 vCPUs (AMD EPYC).", "rev-vdW-DF2 single point in our DFT code, with a search for lower electronic states, 5 runs (160 to 189 atoms): 90 to 187 s each on 16 vCPUs (AMD EPYC, AMD EPYC 9755, Intel Xeon 6975P-C).", "RPBE single point in our DFT code, with a search for lower electronic states, 5 runs (160 to 189 atoms): 67 to 146 s each on 16 vCPUs (AMD EPYC, AMD EPYC 9755).", "HSE06-D3(BJ) single point in our DFT code, with a search for lower electronic states, 3 runs (165 to 189 atoms): 23 to 30 s each on one H100.", "ωB97M-V single point in our DFT code, with a search for lower electronic states, 3 runs (165 to 189 atoms): 79 to 86 s each on one H100.", "search for a molecule's low forms with the learned potential OrbMol-v2, 4 runs (2 to 29 atoms): 13 to 263 s each on 8 vCPUs (AMD EPYC, Intel Xeon).", "r²SCAN+rVV10 relaxation of a molecule in our DFT code, with the learned potential OrbMol-v2 choosing the steps, 4 runs (2 to 29 atoms): 12 to 75 s each on 16 vCPUs (AMD EPYC, Intel Xeon).", "r²SCAN+rVV10 single point of a molecule in our DFT code, with a search for lower electronic states, 3 runs (2 to 8 atoms): 32 to 44 s each on 8 vCPUs (AMD EPYC).", "rev-vdW-DF2 single point of a molecule in our DFT code, with a search for lower electronic states, 3 runs (2 to 8 atoms): 18 to 27 s each on 8 vCPUs (AMD EPYC).", "RPBE single point of a molecule in our DFT code, with a search for lower electronic states, 3 runs (2 to 8 atoms): 9 to 14 s each on 8 vCPUs (AMD EPYC).", "HSE06-D3(BJ) single point of a molecule in our DFT code, with a search for lower electronic states, 2 runs (5 to 8 atoms): 12 to 15 s each on one H200.", "ωB97M-V single point of a molecule in our DFT code, with a search for lower electronic states, 2 runs (5 to 8 atoms): 14 to 19 s each on one H200.", "HSE06-D3(BJ) single point of a molecule in our DFT code, with a search for lower electronic states (2 atoms): 19 s on 8 vCPUs (AMD EPYC).", "ωB97M-V single point of a molecule in our DFT code, with a search for lower electronic states (2 atoms): 66 s on 8 vCPUs (AMD EPYC).", "HSE06-D3(BJ) single point in our DFT code, with a search for lower electronic states, 2 runs (160 atoms): 21 to 22 s each on one H200.", "ωB97M-V single point in our DFT code, with a search for lower electronic states, 2 runs (160 atoms): 59 to 61 s each on one H200.", "r²SCAN+rVV10 single point of a molecule in our DFT code, with a search for lower electronic states (29 atoms): 94 s on 16 vCPUs (Intel Xeon).", "rev-vdW-DF2 single point of a molecule in our DFT code, with a search for lower electronic states (29 atoms): 60 s on 16 vCPUs (Intel Xeon).", "RPBE single point of a molecule in our DFT code, with a search for lower electronic states (29 atoms): 36 s on 16 vCPUs (Intel Xeon).", "HSE06-D3(BJ) single point of a molecule in our DFT code, with a search for lower electronic states (29 atoms): 275 s on 16 vCPUs (Intel Xeon).", "ωB97M-V single point of a molecule in our DFT code, with a search for lower electronic states (29 atoms): 304 s on 16 vCPUs (AMD EPYC).", "r²SCAN+rVV10 single point of the bulk crystal in our DFT code, with a search for lower electronic states (30 atoms): 18 s on 16 vCPUs (AMD EPYC).", "rev-vdW-DF2 single point of the bulk crystal in our DFT code, with a search for lower electronic states (30 atoms): 11 s on 16 vCPUs (AMD EPYC).", "RPBE single point of the bulk crystal in our DFT code, with a search for lower electronic states (30 atoms): 10 s on 16 vCPUs (AMD EPYC).", "HSE06-D3(BJ) single point of the bulk crystal in our DFT code, with a search for lower electronic states (30 atoms): 23 s on one H200.", "ωB97M-V single point of the bulk crystal in our DFT code, with a search for lower electronic states (30 atoms): 36 s on one H200."]}